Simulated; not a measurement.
{"formula": "Sr6IrAu", "space_group": "C2/m", "property": "Mössbauer parameters", "of": {"nucleus": "193Ir"}, "method": {"name": "r²SCAN+rVV10", "program": "dft", "known_error": "These runs use's own PAW data, which differ from the ground state's."}, "notes": ["Spin–orbit coupling is left out, which can move the gradients at and beside Ir and Au. In our tests it moved some heavy elements' by next to nothing, and Bi's in Bi₂Se₃ by over half.", "Where the asymmetry is near 1, the signs and Vzz's axis say little."], "structure": {"cell": {"a": 7.482, "b": 12.894, "c": 7.465, "beta": 107.25}, "sites": [["Sr", "4i", 0.2471, 0, 0.7628], ["Sr", "8j", 0.2319, 0.1582, 0.2416], ["Ir", "2a", 0, 0, 0], ["Au", "2d", 0, 0.5, 0.5]], "relaxed_in": "r²SCAN+rVV10", "starting_structure": "a calculated one from the Alexandria database"}, "values": {"sites": {"Ir": {"isomer_shift_mm_per_s": 2.88, "quadrupole_splitting_mm_per_s": -0.2, "Vzz_1e21_V_per_m2": -1.15, "asymmetry": 0.82, "Vzz_axis": "at 82° to its shortest bond (to Sr)"}}}, "ground_state": {"method": "r²SCAN+rVV10", "program": "dft", "energy_above_hull_meV_per_atom": 29, "magnetic_order": null}, "notes_on_the_results": {"notes": ["The parameters are for atoms at rest. Velocities are for the γ ray of 73 keV. The splitting has the sign of eQVzz, for the ground level's tabulated quadrupole moment Q of +751 mb (Stone, IAEA, INDC(NDS)-0833, 2021).", "At Ir, a coarser mesh of k-points changes the quadrupole splitting by 0.03 mm/s.", "By Löwdin's projections in the DFT code, Ir's d orbitals hold 8.38 electrons, and dxy + dx²−y² − (dxz + dyz)/2 − dz² is −0.01, with z along the axis of Vzz. These counts move charge from anions to cations, so they compare only between sites with like neighbours, and to about 0.03 electron. A positive imbalance makes Vzz more positive, but uneven p orbitals, which aren't counted, often outweigh it.", "The isomer shift is against Ir metal, from the density at the nucleus by a straight line that is fitted to the measured shifts of 7 sites. So few sites make the known error itself unsure, and five of them are complex ions, which we calculated in salts of our own choice."]}, "run_times": {"this_property": ["r²SCAN+rVV10 single point with electric field gradients (8 atoms, 11×11×11 k-mesh): 77 s on 16 vCPUs (Intel Xeon).", "r²SCAN+rVV10 single point with electric field gradients on a coarser k-mesh as a check (8 atoms, 525 k-points): 2.5 min on 4 vCPUs (Intel Xeon).", "r²SCAN+rVV10 single point (8 atoms, 288 k-points): 17 s on 16 vCPUs (AMD EPYC).", "Together these used 35 vCPU-minutes."]}}